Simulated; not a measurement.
{"formula": "CaBi2O4", "space_group": "Imma", "property": "lattice thermal conductivity", "of": {"temperature_K": 300}, "method": {"name": "harmonic phonons by finite displacements in r²SCAN", "program": "Our DFT code for the forces and phonopy 4.13 for the interpolation, with our own scripts for the force constants and sums", "known_error": "In our tests of r²SCAN, 11 of 136 crystals with a measured structure had an imaginary mode, and in 7 crystals whose lowest mode was at 20i to 73i cm⁻¹, VASP's lay within 9 cm⁻¹ of it."}, "notes": ["The vibrations are calculated without spin–orbit coupling, which can shift them with such heavy atoms.", "The remaining notes are on the crystal's structure and ground state.", "The gap in r²SCAN is typically 20 to 30% too narrow, by our tests.", "With spin–orbit coupling a gap in r²SCAN is usually too narrow, so it needn't be nearer the real one than the gap without."], "caution": "Some of these results are doubtful; see the notes after them.", "structure": {"cell": {"a": 6.867, "b": 7.062, "c": 9.791}, "sites": [["Ca", "4a", 0, 0, 0], ["Bi", "4c", 0.25, 0.25, 0.25], ["Bi", "4e", 0, 0.25, 0.6255], ["O", "8h", 0, 0.0168, 0.241], ["O", "8i", 0.2365, 0.25, 0.0076]], "relaxed_in": "r²SCAN", "starting_structure": "a calculated one from the Alexandria database"}, "values": {"conductivity_W_per_m_K": null}, "ground_state": {"method": "r²SCAN", "program": "our DFT code", "energy_above_hull_meV_per_atom": 119, "magnetic_order": "none"}, "notes_on_the_results": {"notes": ["No conductivity was calculated, since the Boltzmann equation needs every phonon to be real.", "There are imaginary modes at 5 of the 5 wavevectors that were calculated. The lowest calculated mode is 171i cm⁻¹ at Γ. It has 96% of its kinetic energy on O. O moves furthest. So the crystal would distort at 0 K, unless zero-point motion prevents it. Heat can make such a structure stable, which harmonic phonons can't show.", "The remaining notes are on the crystal's structure and ground state.", "The crystal lies 119 meV per atom above another structure of this formula, one from the Materials Project in space group C2/c."]}, "run_times": {"this_property": ["Our DFT code, r²SCAN single point (14 atoms, 128 k-points): 23 s on 4 vCPUs (Intel Xeon).", "Our DFT code, r²SCAN single point, 64 runs: from 7 s (14 atoms, 128 k-points) to 91 s (28 atoms, 64 k-points) on 16 vCPUs, summing to 35 min.", "Our DFT code, r²SCAN DFPT permittivity and Born charges with their ground state (14 atoms, 4×4×4 k-mesh, further k-points of its own for the field's response): 24 s on 16 vCPUs (Intel Xeon).", "phonopy, phonon spectrum and thermal properties from given force constants (14 atoms): 9 s on 4 vCPUs (Intel Xeon).", "phonopy, phonon density of states from given force constants (14 atoms): 4 s on 4 vCPUs (Intel Xeon).", "Together these used 9.4 vCPU-hours."]}}